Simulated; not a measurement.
{"formula": "HgGa4P4Se", "space_group": "R3m", "property": "infrared spectrum", "method": {"name": "r²SCAN, from the harmonic vibrations at Γ and the Born charges", "program": "dft", "known_error": "In our tests of r²SCAN on 200 measured infrared and Raman lines of 41 crystals, half of the frequencies were within 1.6% and nine in ten within 7%, soft ones worst, but no intensity was compared with a measurement."}, "notes": ["By symmetry, the optical modes are 9A1 + 9E, seen in both Raman and infrared spectra.", "Only a few kinds of bond are examined in naming a mode's motion, so it may also stretch others.", "The lines are at their harmonic, transverse frequencies. Stability away from Γ wasn't calculated. Intensities are areas, averaged over directions and for a mole of the formula as it's written. A relative one has the largest as 100. Brackets give the direction of the field that is absorbed. Only the main shares of the kinetic energy are given.", "The values leave out spin–orbit coupling.", "The remaining notes are on the crystal's structure and ground state.", "With spin–orbit coupling a gap in r²SCAN is usually too narrow, so it needn't be nearer the real one than the gap without."], "caution": "The crystal's structure or ground state is in some doubt; see the notes after the results.", "values": {"infrared_active_lines": 18, "strongest_line_cm-1": 347, "its_intensity_km_per_mol": 970, "total_intensity_km_per_mol": 3022, "highest_polar_longitudinal_frequency_cm-1": 386, "lines": [{"frequency_cm-1": 24, "symmetry": "E (⊥ c)", "relative_intensity": 1, "raman_active": true, "kinetic_energy": "Hg 54%, Ga 28%"}, {"frequency_cm-1": 52, "symmetry": "E (⊥ c)", "relative_intensity": 0, "raman_active": true, "kinetic_energy": "Ga 71%, P 28%"}, {"frequency_cm-1": 68, "symmetry": "E (⊥ c)", "relative_intensity": 0, "raman_active": true, "kinetic_energy": "Ga 72%, P 27%"}, {"frequency_cm-1": 81, "symmetry": "E (⊥ c)", "relative_intensity": 0, "raman_active": true, "kinetic_energy": "Ga 74%, P 26%"}, {"frequency_cm-1": 103, "symmetry": "A1 (∥ c)", "relative_intensity": 0, "raman_active": true, "kinetic_energy": "Hg 48%, Ga 35%, P 16%"}, {"frequency_cm-1": 122, "symmetry": "A1 (∥ c)", "relative_intensity": 1, "raman_active": true, "kinetic_energy": "Ga 63%, Se 20%, P 16%"}, {"frequency_cm-1": 129, "symmetry": "E (⊥ c)", "relative_intensity": 17, "raman_active": true, "kinetic_energy": "Se 81%, Hg 16%"}, {"frequency_cm-1": 178, "symmetry": "A1 (∥ c)", "relative_intensity": 2, "raman_active": true, "kinetic_energy": "Ga 58%, Hg 17%, Se 16%"}, {"frequency_cm-1": 211, "symmetry": "A1 (∥ c)", "relative_intensity": 2, "raman_active": true, "kinetic_energy": "Ga 84%"}, {"frequency_cm-1": 261, "symmetry": "A1 (∥ c)", "relative_intensity": 30, "raman_active": true, "kinetic_energy": "Ga 55%, Se 42%", "motion": "stretches Ga–Se"}, {"frequency_cm-1": 346, "symmetry": "E (⊥ c)", "relative_intensity": 2, "raman_active": true, "kinetic_energy": "P 72%, Ga 28%", "motion": "stretches Ga–P"}, {"frequency_cm-1": 347, "symmetry": "E (⊥ c)", "relative_intensity": 5, "raman_active": true, "kinetic_energy": "P 73%, Ga 27%", "motion": "stretches Ga–P"}, {"frequency_cm-1": 347, "symmetry": "E (⊥ c)", "relative_intensity": 100, "raman_active": true, "kinetic_energy": "P 71%, Ga 29%", "motion": "stretches Ga–P"}, {"frequency_cm-1": 351, "symmetry": "E (⊥ c)", "relative_intensity": 79, "raman_active": true, "kinetic_energy": "P 72%, Ga 28%", "motion": "stretches Ga–P"}, {"frequency_cm-1": 353, "symmetry": "A1 (∥ c)", "relative_intensity": 30, "raman_active": true, "kinetic_energy": "P 85%"}, {"frequency_cm-1": 361, "symmetry": "A1 (∥ c)", "relative_intensity": 30, "raman_active": true, "kinetic_energy": "P 88%", "motion": "stretches Ga–P"}, {"frequency_cm-1": 374, "symmetry": "A1 (∥ c)", "relative_intensity": 12, "raman_active": true, "kinetic_energy": "P 81%, Ga 18%", "motion": "stretches Ga–P"}, {"frequency_cm-1": 378, "symmetry": "A1 (∥ c)", "relative_intensity": 0, "raman_active": true, "kinetic_energy": "P 77%, Ga 22%", "motion": "stretches Ga–P"}]}, "structure": {"cell": {"a": 3.904, "c": 49.27}, "sites": [["Hg", "3a", 0, 0, 0], ["Ga", "3a", 0, 0, 0.1919], ["Ga", "3a", 0, 0, 0.398], ["Ga", "3a", 0, 0, 0.5885], ["Ga", "3a", 0, 0, 0.795], ["P", "3a", 0, 0, 0.0494], ["P", "3a", 0, 0, 0.2399], ["P", "3a", 0, 0, 0.4461], ["P", "3a", 0, 0, 0.843], ["Se", "3a", 0, 0, 0.6374]], "relaxed_in": "r²SCAN", "starting_structure": "a calculated one, made by putting other elements into a structure from the Materials Project or the Crystallography Open Database and relaxing it with the learned potential PET-OMat"}, "ground_state": {"method": "r²SCAN", "program": "dft", "energy_above_hull_meV_per_atom": 29, "magnetic_order": "none"}, "notes_on_the_results": {"notes": ["The Born charges, as means over directions and each element's atoms, are 2.32 for Hg, 2.25 for Ga, −2.18 for P and −2.59 for Se. A line's dipole needn't follow from the mean Born charges, since their principal values run from −2.31 to −1.35 for P and from −3.49 to −2.14 for Se.", "The remaining notes are on the crystal's structure and ground state.", "Without spin–orbit coupling, a narrow gap in r²SCAN of a compound of Sb, Te, Hg or Tl can be too wide as well as too narrow."]}, "run_times": {"this_property": ["r²SCAN DFPT Γ-point phonons, permittivity and Born charges with their ground state (10 atoms, 128 k-points, 1,024-point k-mesh for the density and further k-points of its own for the field's response): 2.3 min on 16 vCPUs (AMD EPYC)."]}}